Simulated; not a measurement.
{"formula": "Ba5SnBi2", "space_group": "Pnma", "property": "refractive index and optical absorption", "method": {"name": "r²SCAN with spin–orbit coupling, by independent particles, with the shift that would give HSE06's gap without the coupling, and without excitons, local fields or phonons", "program": "dft", "known_error": "In our tests it missed 15 measured gaps of compounds of Tl, Pb or Bi by 0.4 eV on average, mostly too low, and eight refractive indices were 4% too high."}, "notes": ["Each transition is smeared by 0.1 eV, which limits how well an onset is placed.", "The remaining notes are on the crystal's structure and ground state.", "Without spin–orbit coupling, the gap in r²SCAN+rVV10 of a compound of Pb, Bi or Po can be far wider than the real one, as it is in PbTe and Bi₂Te₃.", "With spin–orbit coupling a gap in r²SCAN+rVV10 is usually too narrow, so it needn't be nearer the real one than the gap without."], "caution": "The crystal's structure or ground state is in some doubt; see the notes after the results.", "values": {"refractive_index_at_long_wavelengths": 3.78, "electronic_permittivity": 14.3, "refractive_index_at_589_nm": 3.1, "refractive_index_at_589_nm_by_polarisation": {"along a": 3.28, "along b": 2.84, "along c": 3.16}, "birefringence_at_long_wavelengths": 0.252, "birefringence_at_589_nm": 0.441, "abbe_number": null, "onset_of_direct_absorption_at_1_per_μm_eV": 0.64, "onset_above_band_gap_eV": 0.11, "onset_of_direct_absorption_at_10_per_μm_eV": 1.08, "direct_absorption_at_589_nm_per_μm": 42, "efficiency_of_an_ideal_solar_cell_0.5_μm_thick_by_direct_absorption_percent": 15.5}, "structure": {"cell": {"a": 14.362, "b": 10.74, "c": 9.093}, "sites": [["Ba", "4c", 0.0015, 0.25, 0.0479], ["Ba", "4c", 0.2215, 0.25, 0.3196], ["Ba", "4c", 0.2969, 0.25, 0.8409], ["Ba", "8d", 0.0805, 0.0284, 0.6837], ["Sn", "4c", 0.4883, 0.25, 0.0598], ["Bi", "8d", 0.1688, 0.506, 0.0588]], "relaxed_in": "r²SCAN+rVV10", "starting_structure": "a guess, made by putting other elements into another crystal's structure, and relaxing or resizing it with learned potentials"}, "ground_state": {"method": "r²SCAN+rVV10", "program": "dft", "energy_above_hull_meV_per_atom": 9, "magnetic_order": "none"}, "notes_on_the_results": {"notes": ["Every transition is moved up by 0.08 eV, which without the coupling would make the least direct gap 0.79 eV, as in HSE06. The coupling narrows r²SCAN's least direct gap by 0.25 eV, to 0.46 eV, which the shift makes 0.54 eV. It narrows r²SCAN's band gap by 0.21 eV, and the same change turns the 0.75 eV in HSE06 into 0.54 eV.", "Some polarisation reaches 1 per μm at 0.58 eV, and at 0.76 eV all of them do, a spread of 0.19 eV. By axis, it is first reached at 0.68 eV along a, 0.58 eV along b and 0.76 eV along c.", "Up to 8 eV, the mean ε₂, smoothed by 0.1 eV, has a peak of 14 at 1.4 eV.", "Light of 589 nm lies above the direct gap, so the index there is the real part of a complex one, which we haven't tested and which can change fast with the wavelength. The mean index doesn't rise from 656 nm to 486, where it is 3.44 and 2.60, so it has no Abbe number.", "Sunlight (AM1.5G) offers 65.5 mA/cm² above the band gap of 0.54 eV, of which a film 500 nm thick on a mirror, with no reflection at its front, absorbs 61.6. With only the radiative loss of a perfect absorber with that gap, a film's efficiency would be 15.5%.", "Without the coupling, by the same functional and shift, absorption would reach 1 per μm at 0.83 eV, which is 0.08 eV above its band gap of 0.75 eV; the spread between polarisations would be 0.09 eV; at 589 nm the absorption would be 43 per μm and the index 3.25; a film's efficiency would be 23.1%.", "The remaining notes are on the crystal's structure and ground state.", "The ground state's band edges weren't searched for again with spin–orbit coupling, so its gap with that may be too wide."]}, "run_times": {"this_property": ["r²SCAN single point (32 atoms, 8 k-points): 29 s on 4 vCPUs (AMD EPYC).", "r²SCAN single point (32 atoms, 36 k-points): 19 s on 16 vCPUs (AMD EPYC).", "r²SCAN single point with band energies, 4 runs (32 atoms, 24 k-points): from 20 s (bands at 5 k-points) to 57 s (bands at 55 k-points) on 16 vCPUs (AMD EPYC), summing to 2.0 min.", "HSE06 single point with band energies (32 atoms, 4 k-points, bands at 8 k-points): 66 s on 32 vCPUs (AMD EPYC).", "r²SCAN+SOC single point with band energies (32 atoms, 18 k-points, with a search for the band edges over many further k-points): 1.7 min on 16 vCPUs (AMD EPYC).", "r²SCAN+SOC ground state and band symmetries (32 atoms, 32 k-points): 43 min on 16 vCPUs (AMD EPYC).", "r²SCAN+SOC single point with independent-particle optics (32 atoms, 18 k-points, 144-point k-mesh for the optics, 1,034 bands): 31 min on 16 vCPUs (AMD EPYC).", "r²SCAN single point with independent-particle optics, 2 runs (32 atoms, 517 bands): 2.5 min (24 k-points, 12-point k-mesh for the optics, k·p interpolation between the k-points) and 3.3 min (18 k-points, 144-point k-mesh for the optics) on 16 vCPUs (AMD EPYC).", "Together these used 23 vCPU-hours."]}}